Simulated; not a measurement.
{"formula": "Hg3AsS4Br", "space_group": "P6_3mc", "property": "phonon spectrum", "method": {"name": "harmonic phonons by finite displacements in r²SCAN", "program": "The DFT code for the forces and phonopy 4.13 for the interpolation, with our own scripts for the force constants and sums", "known_error": "In our tests of r²SCAN on insulators without moments, the highest optical frequency at Γ, without any longitudinal shift, was typically 1.3% from the measured one (91 crystals) and the entropy at 298 K 1.2% (62), with nine in ten within about 6 and 4%, but one soft polar mode was 30% too low."}, "notes": ["The force constants are from frozen waves at 4 distinct wavevectors, on a superlattice that is at least 15 Å across.", "The LO–TO splitting is from Born charges and ε∞ found by perturbation theory with r²SCAN.", "The sums over the modes are given whether or not the crystal survives to each temperature, and leave out anharmonicity and thermal expansion.", "An instability between the calculated wavevectors could be missed, as could a weak one to a uniform strain.", "The Debye temperature is that of a Debye spectrum with the same mean frequency, and can lie far from the usual one, which rests on the sound waves.", "The dispersion's lines are in the reciprocal axes of the conventional cell, and run from Γ up to the wave that doubles the primitive cell. A point with * is interpolated, which is least sure for the lowest branches, and can make a real mode imaginary. At ζ = 0 the longitudinal modes have their shift for that direction.", "The values leave out spin–orbit coupling.", "The remaining notes are on the crystal's structure and ground state.", "The gap in r²SCAN is typically 20 to 30% too narrow, by our tests."], "structure": {"cell": {"a": 7.505, "c": 9.626}, "sites": [["Hg", "6c", 0.496, 0.504, 0], ["As", "2a", 0, 0, 0.0128], ["S", "2b", "1/3", "2/3", 0.1328], ["S", "6c", 0.1492, 0.8508, 0.3874], ["Br", "2b", "1/3", "2/3", 0.7174]], "relaxed_in": "r²SCAN", "starting_structure": "a measured one from the Crystallography Open Database"}, "values": {"has_imaginary_modes": false, "highest_frequency_cm-1": 383, "optical_frequencies_at_gamma_cm-1": [21, 21, 24, 25, 26, 26, 32, 32, 43, 53, 53, 55, 55, 63, 63, 66, 66, 67, 81, 88, 88, 90, 91, 91, 93, 100, 114, 197, 197, 198, 198, 224, 225, 254, 257, 259, 259, 260, 260, 277, 278, 278, 278, 280, 280, 312, 312, 316, 316, 382, 383], "frequencies_at_zone_boundary_cm-1": {"A": [18, 18, 18, 18, 24, 24, 27, 27, 27, 27, 30, 30, 54, 54, 54, 54, 65, 65, 65, 65, 86, 86, 87, 87, 90, 90, 90, 90, 113, 113, 198, 198, 198, 198, 224, 224, 255, 255, 259, 259, 259, 259, 279, 279, 279, 279, 280, 280, 314, 314, 314, 314, 383, 383], "M": [19, 21, 23, 24, 30, 31, 32, 35, 35, 38, 49, 49, 49, 52, 57, 60, 64, 66, 68, 70, 76, 78, 85, 90, 93, 93, 95, 96, 98, 102, 204, 205, 217, 218, 225, 227, 255, 258, 258, 260, 266, 266, 268, 270, 282, 282, 283, 286, 315, 316, 338, 343, 371, 373], "L": [22, 22, 25, 25, 30, 30, 31, 31, 36, 36, 49, 49, 51, 51, 58, 58, 66, 66, 69, 69, 76, 76, 90, 90, 92, 92, 94, 94, 101, 101, 205, 205, 217, 217, 226, 226, 256, 256, 258, 258, 266, 266, 269, 269, 282, 282, 284, 284, 315, 315, 340, 340, 372, 372]}, "dispersion_cm-1": {"(ζ, 0, 0)": {"ζ = 0": [0, 0, 0, 21, 21, 24, 25, 26, 29, 32, 32, 43, 53, 53, 55, 55, 63, 63, 66, 67, 70, 81, 88, 90, 91, 91, 93, 99, 100, 114, 197, 197, 198, 219, 224, 225, 255, 257, 259, 259, 259, 270, 277, 278, 278, 279, 280, 280, 312, 312, 316, 333, 382, 383], "ζ = 1/4*": [12, 19, 23, 24, 26, 28, 31, 31, 34, 35, 40, 43, 52, 53, 54, 58, 63, 65, 67, 69, 74, 82, 87, 89, 90, 92, 93, 95, 103, 108, 201, 201, 209, 219, 225, 225, 255, 257, 257, 259, 263, 269, 271, 273, 281, 281, 282, 283, 314, 316, 324, 337, 378, 378], "ζ = 1/2": [19, 21, 23, 24, 30, 31, 32, 35, 35, 38, 49, 49, 49, 52, 57, 60, 64, 66, 68, 70, 76, 78, 85, 90, 93, 93, 95, 96, 98, 102, 204, 205, 217, 218, 225, 227, 255, 258, 258, 260, 266, 266, 268, 270, 282, 282, 283, 286, 315, 316, 338, 343, 371, 373]}, "(ζ, ζ, 0)": {"ζ = 0": [0, 0, 0, 21, 21, 24, 25, 26, 29, 32, 32, 43, 53, 53, 55, 55, 63, 63, 66, 67, 70, 81, 88, 90, 91, 91, 93, 99, 100, 114, 197, 197, 198, 219, 224, 225, 255, 257, 259, 259, 259, 270, 277, 278, 278, 279, 280, 280, 312, 312, 316, 333, 382, 383], "ζ = 1/3*": [16, 16, 22, 24, 32, 32, 35, 37, 37, 42, 49, 49, 51, 53, 61, 61, 66, 66, 69, 69, 72, 76, 89, 89, 89, 92, 96, 96, 100, 100, 210, 210, 215, 215, 227, 229, 256, 256, 260, 260, 262, 263, 272, 274, 274, 275, 288, 288, 319, 319, 341, 341, 369, 371], "ζ = 1/2": [19, 21, 23, 24, 30, 31, 32, 35, 35, 38, 49, 49, 49, 52, 57, 60, 64, 66, 68, 70, 76, 78, 85, 90, 93, 93, 95, 96, 98, 102, 204, 205, 217, 218, 225, 227, 255, 258, 258, 260, 266, 266, 268, 270, 282, 282, 283, 286, 315, 316, 338, 343, 371, 373]}, "(0, 0, ζ)": {"ζ = 0": [0, 0, 0, 21, 21, 24, 25, 26, 26, 32, 32, 43, 53, 53, 55, 55, 63, 63, 66, 66, 79, 81, 88, 88, 91, 91, 92, 93, 113, 114, 197, 197, 198, 198, 224, 225, 255, 257, 259, 259, 259, 259, 278, 278, 278, 280, 280, 282, 312, 312, 316, 316, 383, 383], "ζ = 1/4*": [10, 10, 16, 20, 20, 24, 25, 26, 26, 31, 31, 40, 54, 54, 54, 54, 64, 64, 66, 66, 82, 83, 89, 89, 90, 91, 91, 91, 113, 114, 197, 197, 198, 198, 224, 225, 255, 256, 259, 259, 259, 259, 278, 278, 279, 280, 280, 282, 313, 313, 316, 316, 383, 383], "ζ = 1/2": [18, 18, 18, 18, 24, 24, 27, 27, 27, 27, 30, 30, 54, 54, 54, 54, 65, 65, 65, 65, 86, 86, 87, 87, 90, 90, 90, 90, 113, 113, 198, 198, 198, 198, 224, 224, 255, 255, 259, 259, 259, 259, 279, 279, 279, 279, 280, 280, 314, 314, 314, 314, 383, 383]}}, "density_of_states": {"bin_width_cm-1": 20, "percent_of_modes": [2, 17, 10, 11, 12, 3, 0, 0, 0, 1, 7, 4, 7, 9, 6, 4, 3, 1, 3, 1]}, "mean_frequency_cm-1": 154, "mean_frequency_by_element_cm-1": {"Hg": 58, "As": 165, "S": 243, "Br": 77}, "debye_temperature_of_the_mean_frequency_K": 296, "widest_gap_cm-1": 83, "branch_groups": [{"branches": 30, "range_cm-1": [0, 114], "kinetic_energy_percent": {"Hg": 56, "Br": 20, "As": 13, "S": 11}}, {"branches": 6, "range_cm-1": [197, 229], "kinetic_energy_percent": {"S": 92}}, {"branches": 12, "range_cm-1": [254, 288], "kinetic_energy_percent": {"S": 92}}, {"branches": 4, "range_cm-1": [312, 343], "kinetic_energy_percent": {"S": 71, "As": 29}}, {"branches": 2, "range_cm-1": [369, 383], "kinetic_energy_percent": {"S": 73, "As": 27}}], "zero_point_energy_meV_per_atom": 28.7, "vibrational_free_energy_meV_per_atom": {"50 K": 26, "100 K": 19, "200 K": -9, "298 K": -48, "600 K": -209, "1000 K": -481}, "vibrational_entropy_J_per_K_mol_atoms": {"50 K": 10.2, "100 K": 19.7, "200 K": 33.1, "298 K": 42.1, "600 K": 58.9, "1000 K": 71.5}, "isochoric_heat_capacity_J_per_K_mol_atoms": {"50 K": 11.1, "100 K": 16.6, "200 K": 21.7, "298 K": 23.3, "600 K": 24.5, "1000 K": 24.8}, "isochoric_specific_heat_at_298_K_J_per_g_K": 0.237, "mean_on_site_force_constant_N_per_m": {"Hg": 74, "As": 181, "S": 124, "Br": 31}, "rms_displacement_along_one_axis_at_298_K_Å": {"Hg": 0.182, "As": 0.13, "S": 0.14, "Br": 0.155}, "rms_displacement_along_one_axis_at_0_K_Å": {"Hg": 0.047, "As": 0.047, "S": 0.055, "Br": 0.056}, "rms_displacement_by_axis_at_298_K_Å": {"Hg": {"c": 0.236, "perpendicular to c": 0.147}, "As": {"c": 0.146, "perpendicular to c": 0.121}, "S": {"c": 0.164, "perpendicular to c": 0.126}, "Br": {"c": 0.148, "perpendicular to c": 0.159}}}, "ground_state": {"method": "r²SCAN", "program": "dft", "energy_above_hull_meV_per_atom": 8, "magnetic_order": "none"}, "notes_on_the_results": {"notes": ["The optical frequencies at Γ are without the shift of the longitudinal modes, which takes none above the highest.", "The zone's boundary is listed only where a wave doubles the cell. The softest mode there has 81% of its kinetic energy on Hg, and moves the atoms mostly perpendicular to c. Hg moves furthest."]}, "run_times": {"this_property": ["r²SCAN single point (18 atoms, 4×4×4 k-mesh): 22 s on 4 vCPUs (AMD EPYC).", "r²SCAN single point, 53 runs: from 15 s (18 atoms, 4×4×4 k-mesh) to 43 s (36 atoms, 32 k-points) on 16 vCPUs (AMD EPYC), summing to 27 min.", "r²SCAN DFPT permittivity and Born charges with their ground state (18 atoms, 48 k-points, further k-points of its own for the field's response): 66 s on 16 vCPUs (AMD EPYC).", "phonopy, phonon spectrum and thermal properties from given force constants (18 atoms): 4 s on 4 vCPUs (Intel Xeon).", "phonopy, phonon density of states from given force constants (18 atoms): 2 s on 4 vCPUs (Intel Xeon).", "phonopy, phonon dispersion from given force constants (18 atoms): 1 s on 4 vCPUs (Intel Xeon).", "Together these used 7.6 vCPU-hours."]}}